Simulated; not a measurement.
{"formula": "Sc", "space_group": "P6_3/mmc", "property": "sound speeds, the Debye temperature, and rough estimates of the thermal conductivity", "method": {"name": "Christoffel's equation for sound, starting from the crystal as relaxed in PBE+D3", "program": "dft", "run_in": "PBE+D3", "by_quantity": ["Debye temperature, longitudinal speed of sound, transverse speed of sound: PBE+D3, from the elastic constants"], "in_general": "The elastic constants, from strained cells in the ground state's own method, give the speeds and the Debye temperature. Cahill's model gives the conductivity of a glass, and Slack's formula a rough one for the crystal, with no scattering calculated and the anharmonicity guessed from Poisson's ratio. In our test on 51 measured crystals, with r²SCAN's elastic constants, Slack's was typically off by a factor of 2.6, either way. The ground state's own program gives the stresses. Our own scripts fit the elastic constants to them, and apply the published formulas."}, "values": {"longitudinal_sound_speed_of_a_polycrystal_in_km/s": 5.73, "shear_sound_speed_of_a_polycrystal_in_km/s": 3.32, "Debye_mean_of_the_sound_speeds_in_km/s": 3.68, "highest_sound_speed_in_any_direction_in_km/s": 5.84, "lowest_sound_speed_in_any_direction_in_km/s": 3.21, "acoustic_impedance_of_a_polycrystal_in_MRayl": 18.2, "Debye_temperature_from_the_elastic_constants_in_K": 383, "least_lattice_thermal_conductivity_at_300_K_by_Cahill's_model_in_W/(m_K)": 0.76, "lattice_thermal_conductivity_at_300_K_by_Slack's_formula_in_W/(m_K)": null}, "structure": {"cell": {"a": 3.269, "c": 5.071}, "sites": [["Sc", "2c", "1/3", "2/3", 0.25]], "relaxed_in": "PBE+D3", "starting_structure": "a measured one from the Crystallography Open Database"}, "notes_on_the_results": {"notes": ["Sound, from the elastic constants by the DFT code's PBE+D3: in a polycrystal 5.73 km/s lengthwise and 3.32 in shear, from a bulk modulus of 57.8 GPa, a shear modulus of 35.1 GPa and a density of 3.18 g/cm³. Its acoustic impedance is 18.2 MRayl.", "The three waves' speeds in km/s are 5.84, 3.29 and 3.21 along a; 5.84, 3.21 and 3.21 along c. Over all directions they range from 3.21 to 5.84.", "Debye temperature: 383 K, from a mean speed of 3.68 km/s, which is over the single crystal's directions and weights the slowest waves most.", "Cahill's model gives 0.76 W/(m K) at 300 K for the conductivity that its lattice would have as a glass, which is roughly the least that it could have.", "In PBE+D3 it is a metal, whose electrons carry and scatter heat, so Slack's estimate is left out."]}, "run_times": {"this_calculation": ["PBE+D3 relaxation in a fixed cell for the elastic constants, 2 runs (2 atoms, 10,000 k-points, 1 step): 3 s each on 4 vCPUs (AMD EPYC).", "PBE+D3 relaxation in a fixed cell for the elastic constants, 2 runs (2 atoms, 10,000 k-points, 3 steps): 17 to 19 s each on 16 vCPUs.", "Together these used 10 vCPU-minutes."]}}